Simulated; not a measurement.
{"title": "First ligand exchange, on amorphous HfO₂ with 6.7 OH per nm²: SiMe₃(NMe₂) binds at O–H and loses NMe₂ as HNMe₂", "sort": "first ligand exchange", "process": "Steps of this sort occur in an inhibitor's adsorption for area-selective deposition. These molecules and this surface are one of many combinations that were calculated for comparison, and need not be a working process.", "equation": "O–H* + SiMe₃(NMe₂) → O–SiMe₃* + HNMe₂", "notation": "A star marks what is bound to the surface. Me is methyl and NMe₂ is dimethylamido.", "surface": "amorphous HfO₂ with 6.7 OH per nm²", "molecules": ["SiMe₃(NMe₂), (dimethylamino)trimethylsilane (DMATMS)", "HNMe₂, dimethylamine"], "series": [{"series": "on several surfaces: SiMe₃(NMe₂) binds at X–H and loses NMe₂ as HNMe₂", "what_changes": "the surface", "here": "amorphous HfO₂ with 6.7 OH per nm²"}], "method": {"slab": "The slab was cut from a glass that the learned potential PET-MAD-S 1.6 quenched from the melt, and that r²SCAN+rVV10 relaxed to zero stress. Its lower part is held, and carries three split water molecules. That potential placed the water, and annealed the slab, and r²SCAN+rVV10 then chose among several forms. This is one patch of 1.2 nm² of one glass, whose sites differ from each other and from other patches'. For this record DFT relaxed all but the 49 held atoms of the slab's 105 (Hf₂₈H₁₄O₆₃), in a periodic cell of 11.05 by 10.82 Å at 92° (1.19 nm²) that is 30 Å high.", "dft": "Plane-wave PAW DFT in our DFT code, with a cutoff of 540 eV (around which the plane waves fade out), the Γ point alone, Gaussian smearing of 0.01 eV and a dipole correction. Each gas is one molecule in a box, at the same cutoff. Structures were converged on r²SCAN+rVV10's own forces, to 0.03 eV/Å unless a doubt says otherwise, by our optimiser, in which a learned potential only chooses the next point. Each energy is then a single point with a search for lower electronic states, magnetic ones included. The values in HSE06-D3(BJ), rev-vdW-DF2, RPBE and ωB97M-V are such single points on r²SCAN+rVV10's structures, and not those methods' own minima or saddles. RPBE has no dispersion term, so can put a state that dispersion binds, as it does a large adsorbed molecule, far too high.", "search": "Paths were searched with the potential PET-MAD (PET-MAD-S 1.6, learned from r²SCAN without spin), with D3(BJ) added. From 11 choices of reacting atoms it relaxed 278 poses with the bonds half made, tried to climb from 42 of them to saddles, and drove the bonds from 20 other starts, and found 13 paths, repeats included. The choices were of these sorts: at an OH bonded to one Hf, with that group's own hydrogen; at an OH bonded to two Hf, with that group's own hydrogen; at an OH bonded to one Hf, with the proton of a neighbour, an OH bonded to one Hf; at an OH bonded to one Hf, with the proton of a neighbour, an OH bonded to two Hf; at an OH bonded to two Hf, with the proton of a neighbour, an OH bonded to two Hf. A second learned potential made 174 further searches for saddles and relaxed 200 poses of the adsorbed gas. The path that is given began as the second potential's proposal. 8 of the lowest paths were then tried in DFT. The record gives one that runs downhill from the gas if there is one, and otherwise the lowest, preferring those without side reactions. Each saddle has a negative curvature in DFT, and was followed down on both sides. A lower path, or another reaction altogether, may exist. Any barrier between the gas and the path's start wasn't searched for in DFT.", "zero_point_terms": "They are harmonic, from the vibrations of 11 atoms at and around the reacting bonds, with all the others held. Each is for r²SCAN+rVV10's own states, and needn't suit a method whose value is between others. None is given for a value whose free molecule isn't wholly among those atoms.", "warnings": "The optimiser's points go through the program's interface for dynamics, which can warn of a trajectory's energy whenever the search jumps to an unrelated structure. A real change of electronic state at a given structure shows against its single point, and is then listed as a doubt."}, "known_errors": ["This sort of step missed our check against measurements. Against 4 measured apparent activation energies, of silanes with silica's OH and of water with Al–CH₃, with zero-point terms added, r²SCAN+rVV10 was off by 0.27 eV on average (31% of their mean size), and too low in 2. On the same structures the error was 0.26 eV (30%) in HSE06-D3(BJ), 0.28 eV (33%) in rev-vdW-DF2, 0.48 eV (56%) in RPBE. Of 5 differences over 0.3 eV between those cases, r²SCAN+rVV10 had the right sign in 3, and was off by 0.45 eV (55%) on average. One reference was measured in supercritical CO₂, and one is our slope through two measured rates. No barrier of a metal precursor, or on a nitride, was checked. As a rough test of energies, one molecule's ligand exchanges in r²SCAN+rVV10 released this share of a whole cycle's measured heat, which includes the film's condensation: 72% for Al₂O₃.", "In 97 random steps of this kind, searched with one potential, a second search with twice the tries found a path more than 0.1 eV lower, or one with no barrier, in 16, where barriers averaged 0.9 eV. Three slower ones hadn't ended, and neither search can find a mechanism that wasn't among its routes.", "On our structures, mostly of non-metals, VASP's single points repeated 133 of r²SCAN+rVV10's barriers to 0.008 eV on average (1% of their mean size), and 159 reaction energies to 0.012 eV (1%). A finer k-mesh moved such values by under 0.01 eV on average (under 1%), and by 0.17 eV at most.", "Energies are electronic ones, extrapolated to no smearing, with no zero-point, thermal or entropy terms and no spin–orbit coupling. They hold for this slab and coverage, and the slab's size wasn't varied for this case."], "doubts": ["Some of these results are doubtful; see the notes after them."], "reacting_bonds": {"site_and_mechanism": "at an OH bonded to two Hf, with that group's own hydrogen", "bonds_to_form": ["H99–N120", "Si106–O72"], "bonds_to_break": ["O72–H99"], "bonds_free_to_break_or_stay": ["Si106–N120"]}, "outcome": "One saddle was found on the path.", "values": [{"quantity": "barrier, for a part of the step", "definition": "The energy of the saddle less that of the adsorbed complex. The path itself starts 0.15 eV above the latter, and no barrier between those two was calculated.", "eV": {"r²SCAN+rVV10": 0.95, "HSE06-D3(BJ)": 1.08, "rev-vdW-DF2": 0.94, "RPBE": 1.36, "ωB97M-V": 0.94}, "agreement": "The slab's 4 methods with dispersion span 0.14 eV, or 15% of r²SCAN+rVV10's value.", "zero_point_term_to_add_eV": {"r²SCAN+rVV10": 0.03}}, {"quantity": "saddle's energy from the gas, for a part of the step", "definition": "The energy of the saddle less that of the reactants apart. It's negative where the saddle lies below the gas's level.", "eV": {"r²SCAN+rVV10": -0.17, "HSE06-D3(BJ)": -0.16, "rev-vdW-DF2": -0.01, "RPBE": 1.63, "ωB97M-V": -0.2}, "agreement": "The slab's 4 methods with dispersion agree on the sign, and span 0.19 eV, or 112% of r²SCAN+rVV10's value. RPBE, without dispersion, has the opposite sign to r²SCAN+rVV10."}, {"quantity": "reverse barrier, for a part of the step", "definition": "The energy of the saddle less that of the path's end.", "eV": {"r²SCAN+rVV10": 1.31, "HSE06-D3(BJ)": 1.42, "rev-vdW-DF2": 1.23, "RPBE": 1.56, "ωB97M-V": 1.33}, "agreement": "The slab's 4 methods with dispersion span 0.19 eV, or 15% of r²SCAN+rVV10's value.", "zero_point_term_to_add_eV": {"r²SCAN+rVV10": -0.01}}, {"quantity": "largest rise", "definition": "Each method's own largest rise from one state to a later one, between the reactants and the products, among the states that it calculated. In r²SCAN+rVV10 it's from the adsorbed complex to the saddle.", "eV": {"r²SCAN+rVV10": 0.95, "HSE06-D3(BJ)": 1.08, "rev-vdW-DF2": 0.94, "RPBE": 1.63, "ωB97M-V": 0.94}, "agreement": "The slab's 4 methods with dispersion span 0.14 eV, or 15% of r²SCAN+rVV10's value.", "zero_point_term_to_add_eV": {"r²SCAN+rVV10": 0.03}}, {"quantity": "adsorption energy", "definition": "The energy of the adsorbed complex less that of the reactants apart. It's negative where the gas binds, before it reacts. Only places near the reacting sites were searched.", "eV": {"r²SCAN+rVV10": -1.12, "HSE06-D3(BJ)": -1.25, "rev-vdW-DF2": -0.96, "RPBE": 0.28, "ωB97M-V": -1.15}, "agreement": "The slab's 4 methods with dispersion agree on the sign, and span 0.29 eV, or 26% of r²SCAN+rVV10's value. RPBE, without dispersion, has the opposite sign to r²SCAN+rVV10."}, {"quantity": "reaction energy", "definition": "The energy of the products apart less that of the reactants apart. It's negative where the step releases energy. The surface after was relaxed from this path's end, and may not be in its lowest form.", "eV": {"r²SCAN+rVV10": -0.83, "HSE06-D3(BJ)": -0.88, "rev-vdW-DF2": -0.71, "RPBE": -0.37, "ωB97M-V": -0.82}, "agreement": "The slab's 4 methods with dispersion agree on the sign, and span 0.17 eV, or 20% of r²SCAN+rVV10's value. RPBE, without dispersion, has the same sign as r²SCAN+rVV10."}, {"quantity": "reaction energy to the lowest product found", "definition": "The same equation's energy, to the lowest product of a separate search over sites and conformers, which a learned potential proposed and DFT relaxed. No path to that product was calculated. This case's series take this value. Its route or site, before it relaxed: at an OH bonded to one Hf, with that group's own hydrogen. In it O103 is bonded to Si106 and Hf55; Si106 is bonded to O103, C107, C115 and C111.", "eV": {"r²SCAN+rVV10": -1.02, "HSE06-D3(BJ)": -1.08, "rev-vdW-DF2": -0.89, "RPBE": -0.56, "ωB97M-V": -1.03}, "agreement": "The slab's 4 methods with dispersion agree on the sign, and span 0.19 eV, or 19% of r²SCAN+rVV10's value. RPBE, without dispersion, has the same sign as r²SCAN+rVV10."}, {"quantity": "reaction energy before anything leaves", "definition": "The energy of the path's end less that of the reactants apart.", "eV": {"r²SCAN+rVV10": -1.48, "HSE06-D3(BJ)": -1.58, "rev-vdW-DF2": -1.24, "RPBE": 0.07, "ωB97M-V": -1.53}, "agreement": "The slab's 4 methods with dispersion agree on the sign, and span 0.34 eV, or 23% of r²SCAN+rVV10's value. RPBE, without dispersion, has the opposite sign to r²SCAN+rVV10."}, {"quantity": "desorption energy of what leaves", "definition": "The energy of the products apart less that of the path's end. It includes the surface's relaxation afterwards, and no barrier to it was searched for.", "eV": {"r²SCAN+rVV10": 0.65, "HSE06-D3(BJ)": 0.7, "rev-vdW-DF2": 0.53, "RPBE": -0.44, "ωB97M-V": 0.71}, "agreement": "The slab's 4 methods with dispersion agree on the sign, and span 0.18 eV, or 28% of r²SCAN+rVV10's value. RPBE, without dispersion, has the opposite sign to r²SCAN+rVV10."}], "notes": ["Where two minima follow each other on the path, the saddle between them wasn't located. They can differ in conformation or in bonding.", "No rate is given, since the barrier or the vibrations that were calculated don't support one."], "states": {"about": "All of these are r²SCAN+rVV10's, unless a key names another method. An atom's number is its place in the cell, and a bonded neighbour is any atom within about 1.3 times the sum of the covalent radii, which at a saddle can be a mere contact. Energies count from the surface before the step, with any arriving gas far away. An imaginary wavenumber is from DFT's curvature along a direction that the optimiser's model gave, so its size is a lower limit. Stiff vibrations are the harmonic ones above 1300 cm⁻¹, of the atoms around the reacting bonds alone. A slab's gap and edges are those of the whole thin slab at its k-points, surface states and underside included, so they aren't the material's own. Where a molecule has no bound empty level, its LUMO is a state of its box. The dipole is the whole cell's, and is positive where its positive end is on top.", "in_order": [{"state": "the surface before the step", "is": "a minimum", "lengths_Å": {"O72–H99": 0.96}, "stiff_vibrations_per_cm": [3883], "bonded_neighbours_Å": {"O72": "H99 0.96, Hf74 2.13, Hf55 2.21", "H99": "O72 0.96"}, "bader_charges_e": {"O72": -1.31, "H99": 0.59}, "gap_eV": {"r²SCAN+rVV10": 4.29, "HSE06-D3(BJ)": 5.31}, "band_edges_from_the_vacuum_eV": {"r²SCAN+rVV10": {"highest_filled": -5.69, "lowest_empty": -1.4}, "HSE06-D3(BJ)": {"highest_filled": -6.39, "lowest_empty": -1.07}}, "dipole_e_Å": 0.45}, {"state": "the arriving gas", "is": "a molecule of SiC₅H₁₅N", "lengths_Å": {"Si106–N120": 1.73}, "bonded_neighbours_Å": {"Si106": "N120 1.73, C111 1.87, C107 1.87, C115 1.88", "N120": "C121 1.45, C119 1.45, Si106 1.73"}, "bader_charges_e": {"Si106": 3.02, "N120": -1.51}, "homo_lumo_gap_eV": {"r²SCAN+rVV10": 4.76, "HSE06-D3(BJ)": 5.13}}, {"state": "the adsorbed complex", "is": "a minimum off the path, the lowest that was found with the gas whole, which may lie at another site", "energy_eV": -1.12, "lengths_Å": {"Si106–N120": 1.77, "N120–H99": 1.81, "H118–Hf73": 2.76}, "stiff_vibrations_per_cm": [3114], "bonded_neighbours_Å": {"Hf73": "O59 1.96, O63 2.06, O76 2.08, O77 2.10, O66 2.20, O67 2.23", "H99": "O72 0.99", "Si106": "N120 1.77, C107 1.86, C115 1.86, C111 1.87", "H118": "C115 1.10", "N120": "C121 1.46, C119 1.46, Si106 1.77"}, "bader_charges_e": {"Hf73": 2.67, "H99": 0.61, "Si106": 3.0, "H118": 0.02, "N120": -1.48, "sum over the atoms from the gas": 0.05}, "gap_eV": {"r²SCAN+rVV10": 4.29, "HSE06-D3(BJ)": 5.27}, "dipole_e_Å": 0.72}, {"state": "the path's start", "is": "a minimum", "energy_eV": -0.96, "lengths_Å": {"H99–N120": 1.88, "Si106–O72": 3.67, "O72–H99": 0.99, "Si106–N120": 1.77}}, {"state": "intermediate 1", "is": "a minimum", "energy_eV": -0.69, "lengths_Å": {"H99–N120": 1.11, "Si106–O72": 3.46, "O72–H99": 1.52, "Si106–N120": 1.84}}, {"state": "the saddle", "is": "a saddle", "energy_eV": -0.17, "lengths_Å": {"H99–N120": 1.03, "Si106–O72": 2.26, "O72–H99": 2.02, "Si106–N120": 1.95}, "angles_deg": {"O72–H99–N120": 110, "Si106–N120–H99": 105, "H99–O72–Si106": 69, "N120–Si106–O72": 75}, "imaginary_wavenumber_per_cm": 99, "stiff_vibrations_per_cm": [1452, 3320], "bonded_neighbours_Å": {"O72": "Hf74 2.07, Hf55 2.12, Si106 2.26", "H99": "N120 1.03", "Si106": "C115 1.87, C111 1.87, C107 1.92, N120 1.95, O72 2.26", "N120": "H99 1.03, C121 1.49, C119 1.49, Si106 1.95"}, "bader_charges_e": {"O72": -1.39, "H99": 0.46, "Si106": 2.95, "N120": -1.29}, "gap_eV": {"r²SCAN+rVV10": 4.34, "HSE06-D3(BJ)": 5.3}, "dipole_e_Å": 0.7}, {"state": "the path's end", "is": "a minimum", "energy_eV": -1.48, "lengths_Å": {"H99–N120": 1.02, "Si106–O72": 1.68, "O72–H99": 3.17, "Si106–N120": 3.93}, "stiff_vibrations_per_cm": [1495, 3486], "bonded_neighbours_Å": {"O72": "Si106 1.68, Hf74 2.14, Hf55 2.26", "H99": "N120 1.02", "Si106": "O72 1.68, C111 1.86, C107 1.87, C115 1.87", "N120": "H99 1.02, C121 1.44, C119 1.45"}, "bader_charges_e": {"O72": -1.55, "H99": 0.38, "Si106": 3.04, "N120": -1.06}, "gap_eV": {"r²SCAN+rVV10": 3.86, "HSE06-D3(BJ)": 4.97}, "dipole_e_Å": 0.37}, {"state": "the surface after the step", "is": "a minimum", "lengths_Å": {"Si106–O72": 1.67}, "bonded_neighbours_Å": {"O72": "Si106 1.67, Hf74 2.14, Hf55 2.26", "Si106": "O72 1.67, C111 1.86, C115 1.87, C107 1.87"}, "bader_charges_e": {"O72": -1.56, "Si106": 3.04}, "gap_eV": {"r²SCAN+rVV10": 4.29, "HSE06-D3(BJ)": 5.36}, "band_edges_from_the_vacuum_eV": {"r²SCAN+rVV10": {"highest_filled": -5.7, "lowest_empty": -1.41}, "HSE06-D3(BJ)": {"highest_filled": -6.4, "lowest_empty": -1.04}}, "dipole_e_Å": 0.44}, {"state": "the leaving gas", "is": "a molecule of C₂H₇N", "lengths_Å": {"H99–N120": 1.01}, "stiff_vibrations_per_cm": [1477, 3516], "bonded_neighbours_Å": {"H99": "N120 1.01", "N120": "H99 1.01, C121 1.45, C119 1.45"}, "bader_charges_e": {"H99": 0.34, "N120": -1.03}, "homo_lumo_gap_eV": {"r²SCAN+rVV10": 5.15, "HSE06-D3(BJ)": 5.6}}]}, "structures": {"about": "Positions in Å of the reacting groups and the atoms that hold them, with the vacuum along +z. The slab is periodic in its plane, so two bonded atoms may be printed a cell apart. The minima and saddles are r²SCAN+rVV10's.", "the path's start": "Hf55 4.22 4.69 16.79; O72 5.20 2.88 17.53; Hf74 4.92 1.37 16.07; H99 6.11 2.98 17.93; Si106 7.64 2.51 20.25; C107 9.19 2.79 21.26; H108 9.41 3.85 21.37; H109 9.08 2.37 22.26; H110 10.05 2.31 20.79; C111 6.20 3.43 21.01; H112 5.28 3.27 20.44; H113 6.38 4.50 21.10; H114 6.03 3.06 22.02; C115 7.24 0.69 20.13; H116 6.45 0.50 19.41; H117 6.90 0.33 21.10; H118 8.10 0.09 19.84; C119 8.21 4.53 18.48; N120 7.85 3.12 18.60; C121 8.72 2.32 17.73; H122 7.61 5.16 19.14; H123 8.03 4.86 17.45; H124 9.27 4.71 18.70; H125 8.44 1.27 17.79; H126 9.78 2.41 18.01; H127 8.62 2.67 16.70", "the saddle": "Hf55 4.22 4.69 16.83; O72 5.10 2.90 17.55; Hf74 4.91 1.44 16.10; H99 7.04 3.20 17.12; Si106 6.41 2.46 19.34; C107 7.84 2.20 20.59; H108 8.45 3.08 20.81; H109 7.40 1.89 21.54; H110 8.53 1.40 20.30; C111 5.35 3.60 20.39; H112 4.37 3.83 19.98; H113 5.86 4.51 20.71; H114 5.20 3.02 21.31; C115 5.76 0.71 19.35; H116 4.86 0.51 18.77; H117 5.52 0.54 20.40; H118 6.52 -0.02 19.08; C119 8.07 4.54 18.26; N120 7.61 3.16 17.97; C121 8.78 2.28 17.69; H122 7.22 5.22 18.24; H123 8.80 4.84 17.51; H124 8.55 4.56 19.24; H125 8.46 1.24 17.71; H126 9.53 2.42 18.46; H127 9.19 2.55 16.71", "the path's end": "Hf55 4.18 4.65 16.81; O72 4.92 2.73 17.75; Hf74 4.94 1.34 16.12; H99 7.89 3.30 16.82; Si106 4.90 2.35 19.38; C107 6.17 3.30 20.36; H108 5.83 4.29 20.68; H109 6.39 2.74 21.28; H110 7.10 3.39 19.79; C111 3.20 2.66 20.09; H112 2.43 2.10 19.56; H113 2.95 3.72 20.04; H114 3.19 2.36 21.14; C115 5.33 0.54 19.56; H116 4.70 -0.14 18.98; H117 5.22 0.26 20.62; H118 6.37 0.34 19.28; C119 8.84 4.55 18.11; N120 8.35 3.24 17.72; C121 9.41 2.25 17.68; H122 8.03 5.28 18.04; H123 9.69 4.91 17.51; H124 9.17 4.52 19.16; H125 9.00 1.26 17.47; H126 9.89 2.18 18.66; H127 10.20 2.46 16.94"}, "notes_on_the_results": {"doubts": ["O72–H99 parted between the path's start and intermediate 1, where no saddle was located, so the saddles given are those of other parts of the step."]}, "run_times": ["search for the step's paths with the learned potential PET-MAD and D3(BJ) (127 atoms): 5,140 s on 16 vCPUs (Intel Xeon).", "first guesses at the step's saddles with the learned potential PET-MAD and D3(BJ) (127 atoms): 393 s on 16 vCPUs (AMD EPYC).", "searches for saddles and their ends with a learned potential, and not DFT, 3 runs (127 atoms): 46 to 282 s each on one shared H100.", "turning groups about their bonds, with no energies: 3 s on 4 vCPUs (AMD EPYC).", "relaxations with a learned potential, and not DFT, 2 runs (117 to 127 atoms): 37 to 50 s each on one shared H100.", "checks of the proposed structures with the learned potential PET-MAD and D3(BJ), 2 runs (127 atoms): 104 to 310 s each on 8 vCPUs (AMD EPYC, Intel Xeon).", "r²SCAN+rVV10 relaxation in our DFT code, with the learned potential PET-MAD choosing the steps, 10 runs (105 to 127 atoms): 46 to 119 s each on 16 vCPUs (AMD EPYC, Intel Xeon).", "r²SCAN+rVV10 single point in our DFT code, with a search for lower electronic states, 14 runs (105 to 127 atoms): 98 to 208 s each on 16 vCPUs (AMD EPYC, Intel Xeon).", "r²SCAN+rVV10 relaxation of a molecule in our DFT code, with the learned potential PET-MAD choosing the steps, 3 runs (10 to 22 atoms): 26 to 37 s each on 8 vCPUs (AMD EPYC, Intel Xeon).", "r²SCAN+rVV10 single point of a molecule in our DFT code, with a search for lower electronic states, 3 runs (10 to 22 atoms): 25 to 52 s each on 8 vCPUs (AMD EPYC, Intel Xeon).", "r²SCAN+rVV10 search for saddles and their ends in our DFT code, with the learned potential PET-MAD choosing the steps (127 atoms): 2,314 s on 16 vCPUs (AMD EPYC).", "search for the lowest product with the learned potential PET-MAD and D3(BJ) (127 atoms): 497 s on 16 vCPUs (Intel Xeon).", "rev-vdW-DF2 single point in our DFT code, with a search for lower electronic states, 2 runs (105 to 117 atoms): 75 to 87 s each on 16 vCPUs (AMD EPYC, Intel Xeon).", "RPBE single point in our DFT code, with a search for lower electronic states, 2 runs (105 to 117 atoms): 57 s each on 16 vCPUs (AMD EPYC, Intel Xeon).", "HSE06-D3(BJ) single point in our DFT code, with a search for lower electronic states, 2 runs (105 to 117 atoms): 16 to 21 s each on one H200.", "ωB97M-V single point in our DFT code, with a search for lower electronic states, 2 runs (105 to 117 atoms): 39 to 43 s each on one H200.", "rev-vdW-DF2 single point of a molecule in our DFT code, with a search for lower electronic states, 2 runs (10 to 22 atoms): 30 to 109 s each on 8 vCPUs (AMD EPYC, Intel Xeon).", "RPBE single point of a molecule in our DFT code, with a search for lower electronic states, 2 runs (10 to 22 atoms): 13 to 18 s each on 8 vCPUs (AMD EPYC, Intel Xeon).", "HSE06-D3(BJ) single point of a molecule in our DFT code, with a search for lower electronic states (22 atoms): 15 s on one H200.", "ωB97M-V single point of a molecule in our DFT code, with a search for lower electronic states (22 atoms): 19 s on one H200.", "HSE06-D3(BJ) single point of a molecule in our DFT code, with a search for lower electronic states (10 atoms): 123 s on 8 vCPUs (Intel Xeon).", "ωB97M-V single point of a molecule in our DFT code, with a search for lower electronic states (10 atoms): 116 s on 8 vCPUs (Intel Xeon).", "rev-vdW-DF2 single points on 4 structures in our DFT code, with a search for lower electronic states (127 atoms): 466 s on 16 vCPUs (Intel Xeon).", "RPBE single points on 4 structures in our DFT code, with a search for lower electronic states (127 atoms): 277 s on 16 vCPUs (AMD EPYC).", "HSE06-D3(BJ) single points on 4 structures in our DFT code, with a search for lower electronic states (127 atoms): 72 s on one H200.", "ωB97M-V single points on 4 structures in our DFT code, with a search for lower electronic states (127 atoms): 170 s on one H200.", "r²SCAN+rVV10 force constants by finite differences in our DFT code, 5 runs (105 to 127 atoms): 319 to 1,291 s each on 16 vCPUs (AMD EPYC, Intel Xeon).", "r²SCAN+rVV10 force constants by finite differences in our DFT code, 2 runs (10 to 22 atoms): 164 to 278 s each on 8 vCPUs (AMD EPYC, Intel Xeon)."]}